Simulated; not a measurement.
{"formula": "Ge", "crystal": "Ge", "space_group": "Fd-3m", "property": "how much a point defect lowers the lattice thermal conductivity", "of": {"defect": "Mg between the atoms", "charge": 2, "unpaired_electrons": 0, "masses_amu": {"Mg": 24.3}, "1e20_per_cm3_as_percent_of_the_atoms": 0.23}, "series": ["Defects between the atoms in Ge, at a charge of +2, as scatterers of heat", "Mg between the atoms in Ge, at each charge, as a scatterer of heat", "Mg between the atoms in different crystals, at a charge of +2, as a scatterer of heat"], "method": {"programs": "VASP 6.6.1 for the forces, phono3py 4.13 for three-phonon scattering and the Boltzmann equation, FourPhonon 1.3 for four-phonon scattering, and our own scripts for the sum over the three lowest branches, isotope scattering (by Tamura's formula), relaxations, force constants and T-matrix", "steps": ["The defect's spin and starting structure were taken from a separate search of ours in VASP, among several structures. By that search's energies in r²SCAN, set against HSE06's band edges, this is its stable charge for Fermi levels from 0 to 0.75 eV above the valence-band top, in a gap of 0.76 eV.", "It was relaxed in r²SCAN in supercells of 64 and 216 sites, and from r²SCAN's structure in HSE06 and in PBEsol in 64, each at that method's own lattice constants, in a uniform background charge. Since one k-point can distort a defect in the small supercell, r²SCAN relaxed it there with 4 symmetric ones, and the force that one alone then leaves was taken out of the other two methods' relaxations. Its distances and stretching constants are given for the large supercell in r²SCAN, and for the small one in the other two.", "In each of those, force constants were calculated for the guest and its first neighbours, and for any far-moved or spin-bearing atoms and their neighbours, by moves of ±0.02 Å, with symmetry used for equivalent atoms. HSE06 and PBEsol take the change from the small supercell to the large one from r²SCAN. Further out, to about 11 Å, the change in the force constants comes from the defect's strain and the pure crystal's third-order constants.", "Each phonon's rate of scattering is the T-matrix's, which holds to all orders for one defect in an endless crystal (after Mingo and others, 2010). It's averaged over the defect's orientations, multiplied by the concentration, and added to the phonon's other rates. A rate that is given for a frequency is a weighted mean over the phonons within about 12% of it, each scaled to it as the fourth power (or within about 20% and as the square, for the pure crystal's). So near a sharp resonance it can be far from the rate at that very frequency. Mass and bonds interfere, so their separate parts don't add up to the whole. A resonance here is a frequency at which one scattering channel's phase shift rises through an odd multiple of π/2, where that channel scatters as strongly as it can. It may be sharp or very broad, and is counted only if the shift goes on by at least 0.1π before it falls back. The shifts are found with the crystal's spectrum smoothed over about 0.2% of its highest frequency, so a resonance that needs a sharper feature of that spectrum, such as a flat band's edge, isn't counted. In 200 tests on coarser grids of frequencies and wavevectors, 96% gave the same result within 3%. In the others the lowest resonance moved by up to 60%, or was found on only one grid.", "The pure crystal was relaxed in each method, at 0 K and with no thermal expansion. HSE06's was relaxed in r²SCAN with the hybrid's change in the forces and stress added, as found in a supercell of 64 atoms.", "Its harmonic force constants come from moving each atom by ±0.02 Å, in r²SCAN in a supercell of 216 atoms. HSE06's and PBEsol's are those, plus the method's own difference from r²SCAN in 64 atoms. Each supercell has one k-point, away from Γ, and a cutoff of 420 eV. The host's Ge has its d shell in the PAW core.", "Its third- and fourth-order constants were fitted to the forces in small, randomly shaken supercells, in r²SCAN and in PBEsol. HSE06 has no fit of its own. It takes r²SCAN's, with the third order multiplied by 1.01, the ratio of the two methods' cubic forces in one shaken supercell.", "The conductivity is the lattice's alone, with three-phonon, four-phonon and natural isotope scattering, and is a mean over directions unless one is named. Relaxation times were summed over a mesh of 29,791 wavevectors, except in the three lowest branches, which our own script summed over 6,000 distinct ones that crowd towards Γ. There the three- and four-phonon rates are interpolated, with the three-phonon ones near Γ calculated on meshes two and four times as fine. For longer waves than were calculated, both are taken to fall as the square of the frequency. What the full solution of the Boltzmann equation adds to the relaxation times' result was taken from a mesh of 9,261 wavevectors, and the tunnelling between branches was added."], "known_error": "This method missed our pass mark against measurements at 300 K. For 11 impurities that give few free carriers, r²SCAN's added thermal resistivity is typically off by a factor of 1.6, either way, where the mark was 1.5. The worst three are off by 2.5 to 3, and the conductivity itself typically by 22%. Of 21 pairs of their samples that differ clearly, 15 are in the right order. A twelfth impurity gave no result. No interstitial is in that check. It's much worse for dopants that give free carriers. For five in Si, 3C-SiC and GaN, the measured added resistivity is typically four times r²SCAN's, and can be far more, probably because the carriers' own scattering is left out. So these values aren't those of a crystal with that many free carriers. The change in the force constants is cut off beyond the nearest atoms, in every method alike. Against r²SCAN's own forces for a frozen sound wave, on ten dopants, that put the bonds' part of the scattering off by about 10% in the middle of the acoustic band, and by a typical factor of 1.5 (2.7 at worst) at the lowest frequencies tested, either way. Against published calculations of 12 defects, r²SCAN's added resistivity is within 40% for nine. For three shallow dopants it's about two to four times smaller than theirs, which we haven't explained."}, "results": {"r²SCAN": {"mean_conductivity_at_300_K_without_free_carriers_W_per_m_K": {"pure": 57.9, "1e17 per cm³": 57.9, "1e18 per cm³": 57.7, "1e19 per cm³": 55.9, "1e20 per cm³": 46.1, "1e21 per cm³": 28.2}, "defects_per_cm3_that_lower_it_by": {"a tenth": 3.5e+19, "half": 9e+20}, "with_1e20_defects_per_cm3": {"fall_at_300_K_percent": 20, "added_thermal_resistivity_at_300_K_m_K_per_kW": 4.4, "conductivity_at_300_K_with_part_of_the_scattering_W_per_m_K": {"the change of the bonds alone, as if the guest had no mass": 46.7}, "other_conductivities_W_per_m_K": {"at 200 K": {"pure": 90.7, "with_defects": 68.9}, "at 400 K": {"pure": 42.4, "with_defects": 35.0}, "at 600 K": {"pure": 27.0, "with_defects": 23.5}, "with boundaries that limit free paths to 20 nm, at 300 K": {"pure": 8.64, "with_defects": 6.85}, "with boundaries that limit free paths to 100 nm, at 300 K": {"pure": 19.9, "with_defects": 14.4}, "with boundaries that limit free paths to 1000 nm, at 300 K": {"pure": 37.5, "with_defects": 27.4}}, "below_which_half_of_the_heat_is_carried_by_relaxation_times_at_300_K": {"frequency_THz": {"pure": 1.7}, "free_path_nm": {"pure": 270}}, "mean_scattering_rates_of_phonons_at_300_K_per_ns": {"0.5 THz": {"by_the_defects": 0.0038, "by_their_bonds_alone": 0.0024, "in_the_pure_crystal": 0.72}, "1 THz": {"by_the_defects": 0.081, "by_their_bonds_alone": 0.051, "in_the_pure_crystal": 3.2}, "1.5 THz": {"by_the_defects": 0.6, "by_their_bonds_alone": 0.41, "in_the_pure_crystal": 8.7}, "2 THz": {"by_the_defects": 10, "by_their_bonds_alone": 9.6, "in_the_pure_crystal": 21}, "3 THz": {"by_the_defects": 29, "by_their_bonds_alone": 34, "in_the_pure_crystal": 58}, "4 THz": {"by_the_defects": 55, "by_their_bonds_alone": 41, "in_the_pure_crystal": 55}}}, "lowest_resonance": {"frequency_THz": 3.8}, "the_guest's_neighbours": [{"to": "4 Ge", "distance_Å": 2.6, "stretching_constant_eV_per_Å2": 4.1}, {"to": "6 Ge", "distance_Å": 2.9, "stretching_constant_eV_per_Å2": 1.6}], "principal_stiffnesses_against_moving_that_atom_alone_eV_per_Å2": {"Mg": [6.1, 6.1, 6.1]}}, "HSE06": {"mean_conductivity_at_300_K_without_free_carriers_W_per_m_K": {"pure": 63.6, "1e17 per cm³": 63.6, "1e18 per cm³": 63.4, "1e19 per cm³": 61.3, "1e20 per cm³": 50.4, "1e21 per cm³": 31.1}, "defects_per_cm3_that_lower_it_by": {"a tenth": 3.4e+19, "half": 9.1e+20}, "with_1e20_defects_per_cm3": {"fall_at_300_K_percent": 21, "added_thermal_resistivity_at_300_K_m_K_per_kW": 4.1, "conductivity_at_300_K_with_part_of_the_scattering_W_per_m_K": {"the change of the bonds alone, as if the guest had no mass": 51.1}, "other_conductivities_W_per_m_K": {"at 200 K": {"pure": 99.6, "with_defects": 75.5}, "at 400 K": {"pure": 46.5, "with_defects": 38.2}, "at 600 K": {"pure": 29.7, "with_defects": 25.7}, "with boundaries that limit free paths to 20 nm, at 300 K": {"pure": 8.86, "with_defects": 6.96}, "with boundaries that limit free paths to 100 nm, at 300 K": {"pure": 20.7, "with_defects": 14.7}, "with boundaries that limit free paths to 1000 nm, at 300 K": {"pure": 39.8, "with_defects": 28.6}}, "below_which_half_of_the_heat_is_carried_by_relaxation_times_at_300_K": {"frequency_THz": {"pure": 1.7}, "free_path_nm": {"pure": 320}}, "mean_scattering_rates_of_phonons_at_300_K_per_ns": {"0.5 THz": {"by_the_defects": 0.0034, "by_their_bonds_alone": 0.0021, "in_the_pure_crystal": 0.64}, "1 THz": {"by_the_defects": 0.073, "by_their_bonds_alone": 0.046, "in_the_pure_crystal": 2.8}, "1.5 THz": {"by_the_defects": 0.55, "by_their_bonds_alone": 0.38, "in_the_pure_crystal": 8.0}, "2 THz": {"by_the_defects": 10, "by_their_bonds_alone": 9.4, "in_the_pure_crystal": 18}, "3 THz": {"by_the_defects": 33, "by_their_bonds_alone": 37, "in_the_pure_crystal": 58}, "4 THz": {"by_the_defects": 49, "by_their_bonds_alone": 42, "in_the_pure_crystal": 53}}}, "lowest_resonance": {"frequency_THz": 3.8}, "the_guest's_neighbours": [{"to": "4 Ge", "distance_Å": 2.6, "stretching_constant_eV_per_Å2": 4.1}, {"to": "6 Ge", "distance_Å": 2.89, "stretching_constant_eV_per_Å2": 1.7}], "principal_stiffnesses_against_moving_that_atom_alone_eV_per_Å2": {"Mg": [6.2, 6.2, 6.2]}}, "PBEsol": {"mean_conductivity_at_300_K_without_free_carriers_W_per_m_K": {"pure": 48.4, "1e17 per cm³": 48.4, "1e18 per cm³": 48.3, "1e19 per cm³": 47.1, "1e20 per cm³": 39.7, "1e21 per cm³": 25.0}, "defects_per_cm3_that_lower_it_by": {"a tenth": 4.4e+19, "half": "over 1e21"}, "with_1e20_defects_per_cm3": {"fall_at_300_K_percent": 18, "added_thermal_resistivity_at_300_K_m_K_per_kW": 4.5, "conductivity_at_300_K_with_part_of_the_scattering_W_per_m_K": {"the change of the bonds alone, as if the guest had no mass": 40.2}, "other_conductivities_W_per_m_K": {"at 200 K": {"pure": 77.1, "with_defects": 60.2}, "at 400 K": {"pure": 35.0, "with_defects": 29.8}, "at 600 K": {"pure": 21.8, "with_defects": 19.4}, "with boundaries that limit free paths to 20 nm, at 300 K": {"pure": 7.3, "with_defects": 5.87}, "with boundaries that limit free paths to 100 nm, at 300 K": {"pure": 16.0, "with_defects": 11.9}, "with boundaries that limit free paths to 1000 nm, at 300 K": {"pure": 30.3, "with_defects": 22.9}}, "below_which_half_of_the_heat_is_carried_by_relaxation_times_at_300_K": {"frequency_THz": {"pure": 1.4}, "free_path_nm": {"pure": 370}}, "mean_scattering_rates_of_phonons_at_300_K_per_ns": {"0.5 THz": {"by_the_defects": 0.005, "by_their_bonds_alone": 0.0032, "in_the_pure_crystal": 0.77}, "1 THz": {"by_the_defects": 0.12, "by_their_bonds_alone": 0.079, "in_the_pure_crystal": 3.5}, "1.5 THz": {"by_the_defects": 1.6, "by_their_bonds_alone": 1.3, "in_the_pure_crystal": 12}, "2 THz": {"by_the_defects": 18, "by_their_bonds_alone": 18, "in_the_pure_crystal": 34}, "3 THz": {"by_the_defects": 43, "by_their_bonds_alone": 46, "in_the_pure_crystal": 80}, "4 THz": {"by_the_defects": 110, "by_their_bonds_alone": 59, "in_the_pure_crystal": 99}}}, "lowest_resonance": {"frequency_THz": 3.4}, "the_guest's_neighbours": [{"to": "4 Ge", "distance_Å": 2.62, "stretching_constant_eV_per_Å2": 3.8}, {"to": "6 Ge", "distance_Å": 2.9, "stretching_constant_eV_per_Å2": 1.6}], "principal_stiffnesses_against_moving_that_atom_alone_eV_per_Å2": {"Mg": [5.8, 5.8, 5.8]}}}, "agreement": "At 300 K, 1e20 of these defects per cm³ lower the mean conductivity by 20% in r²SCAN, 21% in HSE06 and 18% in PBEsol. So the methods agree closely on the added resistivity, whose largest value is 1.10 times the smallest. The lowest resonance is at 3.8 THz in r²SCAN, 3.8 THz in HSE06 and 3.4 THz in PBEsol.", "structure": {"host": {"cell_in_Å": {"r²SCAN": {"a": 5.68}, "HSE06": {"a": 5.675}, "PBEsol": {"a": 5.701}}, "sites_in_r²SCAN": [["Ge", "8a", 0.125, 0.125, 0.125]], "origin_choice": 2, "starting_structure": "a measured one from the Crystallography Open Database"}, "the_guest's_place_in_r²SCAN_as_fractions_of_the_cell": [0.875, 0.375, 0.875], "nearby_atoms_in_r²SCAN_in_Å_from_the_guest_with_x_along_a_and_y_in_the_plane_of_a_and_b": [["Mg", 0.0, 0.0, 0.0], ["Ge", 1.51, -1.51, 1.5], ["Ge", 1.51, 1.5, -1.51], ["Ge", -1.5, -1.5, -1.51], ["Ge", -1.51, 1.51, 1.51], ["Ge", 2.9, 0.0, 0.0], ["Ge", 0.0, 0.0, 2.9], ["Ge", 0.0, -2.9, -0.01], ["Ge", 0.0, 2.9, 0.0], ["Ge", 0.0, 0.0, -2.9], ["Ge", -2.9, 0.0, 0.0]]}, "notes": {"on all the methods": ["These values are for this defect alone, spread at random, with no clusters or precipitates. The higher concentrations may be far more than the crystal can dissolve.", "A charged defect comes with free carriers or with other defects that balance its charge, and their own scattering is left out, as is any heat that carriers conduct. For a shallow dopant, the free carriers can scatter more than the dopant does.", "Spin–orbit coupling is left out.", "In r²SCAN, the added resistivity at 1e20 per cm³ changes by 1.8% without the finest mesh of wavevectors, by relaxation times.", "The pure crystal's band gap closes, or nearly so, at Γ in PBEsol. The supercells' k-points avoid Γ, and have a gap.", "The pure crystal's own force constants and scattering rates were calculated once beforehand, in 178 core-hours, which the runs below leave out.", "VASP prints its BRMIX warning once in a charged cell's first, rough run, since that starts from neutral atoms' density. That one is harmless."]}, "run_times": ["r²SCAN relaxation in VASP, 2 runs (65 to 217 atoms): 263 to 1,150 s each on 32 vCPUs (AMD EPYC).", "r²SCAN relaxation in VASP (65 atoms): 61 s on 16 vCPUs (AMD EPYC).", "r²SCAN force constants in VASP (65 atoms): 1,158 s on 16 vCPUs (AMD EPYC).", "the change in the force constants, and the supercell's stability, 4 runs: 1 to 2 s each on 4 vCPUs (AMD EPYC, Intel Xeon).", "r²SCAN force constants in VASP, 3 runs (217 atoms): 829 to 1,583 s each on 32 vCPUs (AMD EPYC, Intel Xeon).", "the T-matrix, and the Boltzmann equation in phono3py, 3 runs: 284 to 461 s each on 16 vCPUs (AMD EPYC, Intel Xeon).", "the scattering's phase shifts, for any resonances, 3 runs: 92 to 126 s each on 16 vCPUs (AMD EPYC).", "HSE06 relaxation in VASP (65 atoms): 311 s on 16 vCPUs (Intel Xeon).", "HSE06 force constants in VASP (65 atoms): 1,569 s on 16 vCPUs (AMD EPYC).", "PBEsol relaxation in VASP (65 atoms): 68 s on 16 vCPUs (Intel Xeon).", "PBEsol force constants in VASP (65 atoms): 332 s on 16 vCPUs (AMD EPYC)."]}